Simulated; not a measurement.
{"material": "amorphous Be₀.₅Si₀.₅O₁.₀₉N₀.₂₇ on monolayer MoS₂", "family": "amorphous insulators on monolayer channels", "design": {"channel": "MoS2", "host": "Be", "guest": "Si", "share": 0.5, "nitrogen": 0.2}, "what": "one cell of amorphous Be₀.₅Si₀.₅O₁.₀₉N₀.₂₇", "formula": "Be28N16O60Si28", "method": "Quenched from the melt with the learned potential PET-MAD, which also gave the vibrations, and relaxed with its cell in r²SCAN (our DFT code). The gap with vibrations is from one snapshot, so its difference from the gap at rest is noisy. A gap is at Γ. It passes over one filled level for every 20 anions, and up to as many empty ones that are spread over fewer than ten atoms. The optical permittivity is from r²SCAN in VASP.", "check_against_measurements": {"summary": "This method failed its check, against 20 barriers for holes by photoemission on MoS₂ and WS₂ of one or more layers. A change of insulator was 1.31 eV off (root mean square), where 0.5 was allowed and predicting no change gives 1.28. The values were 1.0 eV off, and the worst, one each of TiO₂ and ZnO, 2.5 eV. Three changes of channel on silica were 0.95 eV off, against 0.57. Six conduction edges by internal photoemission were from 0.4 eV too low to 1.4 eV too high. These figures are from before hydrogen was tethered to the anions in the melt. The channel's gap, which the barrier for electrons subtracts, is unchecked, as are the density, the permittivity and the bonds.", "properties": {}}, "caveats": ["By our own rule, a cell is partly crystallised if its cations' strongest Bragg peak is over half a perfect crystal's. Glassy ones have 0.15 to 0.4 of it, and some lie between.", "The hybrid's gaps of these glasses can miss those of real films by about 2 eV either way. Silica's is 9.9 eV against a measured 8.9 (Afanas'ev and Stesmans, 2000)."], "quench_ps": 13.8, "partly_crystallised": false, "density_g_cm3": 2.18, "optical_permittivity_zz": 2.454, "gap_ev": {"r2scan": 4.745, "hse06": 5.754, "dielectric_dependent_pbe0": 7.94, "dielectric_dependent_pbe0_with_vibrations": 7.467}, "cations": {"Be": {"anions_around": 3.25, "median_bond_angstrom": 1.603}, "Si": {"anions_around": 3.964, "median_bond_angstrom": 1.639}}, "largest_force_left_ev_angstrom": 0.031, "structure_from_learned_potential": {"lattice_angstrom": [[11.886, 0.0, 0.0], [0.0, 11.886, 0.0], [0.0, 0.0, 11.886]], "sites_fractional": [["O", 0.484, 0.5487, 0.0259], ["O", 0.2919, 0.0274, 0.0836], ["O", 0.1279, 0.748, 0.5143], ["Be", 0.9592, 0.6508, 0.937], ["Be", 0.8746, 0.9801, 0.7067], ["Si", 0.8065, 0.712, 0.3439], ["O", 0.6107, 0.9047, 0.8687], ["N", 0.4823, 0.7019, 0.2099], ["Be", 0.3868, 0.6162, 0.4967], ["O", 0.2617, 0.7021, 0.1634], ["Be", 0.5642, 0.2271, 0.7647], ["Si", 0.3573, 0.6512, 0.246], ["O", 0.3463, 0.5147, 0.2305], ["Be", 0.3717, 0.5185, 0.9349], ["Si", 0.0428, 0.5408, 0.1048], ["O", 0.5032, 0.651, 0.53], ["Si", 0.2301, 0.2108, 0.7908], ["Si", 0.1856, 0.4883, 0.5824], ["O", 0.0465, 0.6697, 0.1535], ["Be", 0.2836, 0.2985, 0.0139], ["Be", 0.8318, 0.807, 0.9158], ["Be", 0.8188, 0.646, 0.5604], ["O", 0.5696, 0.3392, 0.7039], ["Si", 0.1517, 0.0035, 0.0909], ["O", 0.1058, 0.0234, 0.515], ["O", 0.9203, 0.4859, 0.1158], ["Be", 0.3512, 0.882, 0.8364], ["O", 0.8085, 0.8284, 0.2728], ["O", 0.7974, 0.5186, 0.5552], ["O", 0.6779, 0.7011, 0.3941], ["O", 0.555, 0.8582, 0.4908], ["O", 0.1512, 0.809, 0.3136], ["O", 0.2711, 0.2038, 0.9251], ["O", 0.8993, 0.104, 0.5544], ["N", 0.6917, 0.5466, 0.096], ["Si", 0.841, 0.2133, 0.5029], ["O", 0.5191, 0.2686, 0.8864], ["Si", 0.609, 0.7282, 0.5082], ["Si", 0.0685, 0.0481, 0.8378], ["Si", 0.7998, 0.506, 0.1812], ["O", 0.2598, 0.6204, 0.8847], ["O", 0.8269, 0.6155, 0.2544], ["Be", 0.2642, 0.2483, 0.2823], ["Si", 0.8495, 0.0414, 0.9324], ["N", 0.1311, 0.5249, 0.7173], ["O", 0.9552, 0.4144, 0.6693], ["O", 0.7177, 0.9871, 0.3982], ["N", 0.9273, 0.3323, 0.4519], ["O", 0.9357, 0.9557, 0.3973], ["Be", 0.0868, 0.3616, 0.6879], ["O", 0.3839, 0.1912, 0.3034], ["Si", 0.978, 0.9922, 0.5207], ["O", 0.0357, 0.6975, 0.8371], ["N", 0.9342, 0.039, 0.8138], ["Be", 0.7557, 0.8223, 0.6932], ["Si", 0.5336, 0.8332, 0.9553], ["O", 0.2768, 0.8138, 0.7473], ["O", 0.9528, 0.6571, 0.6424], ["Si", 0.2732, 0.4343, 0.1454], ["O", 0.0693, 0.5448, 0.5128], ["O", 0.8396, 0.7854, 0.785], ["Be", 0.0067, 0.5343, 0.6622], ["O", 0.783, 0.2895, 0.5998], ["N", 0.1381, 0.0219, 0.9503], ["Be", 0.4224, 0.0316, 0.084], ["N", 0.0786, 0.0857, 0.1777], ["O", 0.1413, 0.4705, 0.1616], ["O", 0.489, 0.9148, 0.071], ["Be", 0.327, 0.7181, 0.831], ["Be", 0.5447, 0.6376, 0.1021], ["O", 0.1535, 0.1007, 0.7473], ["O", 0.0547, 0.5524, 0.9628], ["Be", 0.4057, 0.2174, 0.1787], ["Si", 0.5975, 0.4642, 0.0245], ["O", 0.6317, 0.4569, 0.8919], ["Si", 0.1424, 0.7631, 0.1848], ["N", 0.9468, 0.241, 0.2313], ["Si", 0.2258, 0.7881, 0.4263], ["O", 0.7739, 0.2069, 0.3841], ["Si", 0.5304, 0.397, 0.8185], ["O", 0.5699, 0.9068, 0.2656], ["Be", 0.5308, 0.2445, 0.0142], ["Be", 0.0727, 0.3296, 0.4453], ["Be", 0.272, 0.0679, 0.9502], ["N", 0.1554, 0.3486, 0.5616], ["O", 0.4729, 0.1498, 0.0874], ["O", 0.7111, 0.7334, 0.6045], ["O", 0.7805, 0.4, 0.2647], ["Si", 0.8271, 0.9553, 0.3176], ["O", 0.3601, 0.0124, 0.8565], ["N", 0.6177, 0.7568, 0.0504], ["O", 0.7404, 0.9553, 0.7042], ["Be", 0.9515, 0.7403, 0.7441], ["Si", 0.8571, 0.3006, 0.3183], ["O", 0.9427, 0.9077, 0.6219], ["Be", 0.2145, 0.2378, 0.4828], ["Si", 0.6548, 0.0141, 0.7984], ["O", 0.9004, 0.1268, 0.0254], ["N", 0.1531, 0.2584, 0.3598], ["O", 0.8332, 0.9156, 0.9766], ["Si", 0.1345, 0.5922, 0.8421], ["O", 0.3204, 0.6858, 0.3827], ["Si", 0.5441, 0.8202, 0.1645], ["N", 0.4212, 0.7846, 0.8947], ["O", 0.4869, 0.034, 0.4341], ["N", 0.5553, 0.0947, 0.7425], ["O", 0.1255, 0.8694, 0.1069], ["O", 0.3996, 0.9676, 0.6497], ["O", 0.4183, 0.4691, 0.8258], ["N", 0.8956, 0.7019, 0.4507], ["O", 0.2946, 0.1313, 0.4926], ["Be", 0.4289, 0.94, 0.5194], ["Be", 0.0756, 0.1995, 0.264], ["Be", 0.3946, 0.1266, 0.4102], ["O", 0.2932, 0.4353, 0.007], ["Si", 0.5883, 0.9521, 0.3913], ["N", 0.2965, 0.8892, 0.4967], ["O", 0.5713, 0.3453, 0.082], ["O", 0.8435, 0.0349, 0.2113], ["O", 0.8455, 0.69, 0.9785], ["O", 0.3013, 0.5422, 0.5483], ["N", 0.2912, 0.2939, 0.153], ["O", 0.3461, 0.1859, 0.7205], ["O", 0.7299, 0.0906, 0.8837], ["Be", 0.2286, 0.0188, 0.4981], ["Be", 0.3032, 0.8743, 0.6384], ["O", 0.1436, 0.3107, 0.7889], ["Si", 0.4179, 0.0697, 0.7411], ["Be", 0.7301, 0.669, 0.0383], ["Si", 0.8585, 0.4022, 0.5708], ["Si", 0.9393, 0.1197, 0.1574], ["Si", 0.0149, 0.6732, 0.5124]]}, "structure_after_r2scan": {"lattice_angstrom": [[11.687, 0.345, 0.116], [0.345, 12.196, -0.347], [0.116, -0.347, 11.9]], "sites_fractional": [["O", 0.4922, 0.5411, 0.0193], ["O", 0.2929, 0.0327, 0.0822], ["O", 0.1288, 0.7477, 0.5077], ["Be", 0.9666, 0.6481, 0.9386], ["Be", 0.8696, 0.9769, 0.7193], ["Si", 0.8105, 0.7144, 0.3414], ["O", 0.6091, 0.8921, 0.869], ["N", 0.488, 0.7003, 0.2051], ["Be", 0.3895, 0.6185, 0.4893], ["O", 0.2671, 0.6934, 0.1587], ["Be", 0.5447, 0.209, 0.7692], ["Si", 0.3654, 0.6493, 0.2416], ["O", 0.3634, 0.5155, 0.2267], ["Be", 0.3807, 0.5137, 0.9324], ["Si", 0.053, 0.5462, 0.1001], ["O", 0.5009, 0.6627, 0.5277], ["Si", 0.2163, 0.2125, 0.7978], ["Si", 0.1992, 0.4855, 0.5725], ["O", 0.0491, 0.6777, 0.1413], ["Be", 0.2913, 0.2986, 0.0123], ["Be", 0.8269, 0.803, 0.923], ["Be", 0.8175, 0.6523, 0.5565], ["O", 0.5636, 0.3071, 0.7012], ["Si", 0.1542, 0.9998, 0.0929], ["O", 0.098, 0.045, 0.5217], ["O", 0.9349, 0.487, 0.1133], ["Be", 0.347, 0.8759, 0.8331], ["O", 0.8162, 0.8294, 0.2807], ["O", 0.7935, 0.5325, 0.564], ["O", 0.6806, 0.7041, 0.3936], ["O", 0.5517, 0.8614, 0.4889], ["O", 0.148, 0.8094, 0.3086], ["O", 0.2579, 0.2027, 0.9302], ["O", 0.883, 0.1209, 0.5472], ["N", 0.7004, 0.5374, 0.0845], ["Si", 0.8319, 0.2355, 0.5083], ["O", 0.5057, 0.2675, 0.8889], ["Si", 0.6071, 0.7343, 0.5083], ["Si", 0.0547, 0.0529, 0.8523], ["Si", 0.8076, 0.5092, 0.1756], ["O", 0.2675, 0.6216, 0.8824], ["O", 0.8242, 0.627, 0.2374], ["Be", 0.2645, 0.2522, 0.2756], ["Si", 0.8359, 0.0323, 0.9503], ["N", 0.1443, 0.5262, 0.7098], ["O", 0.9615, 0.4349, 0.6711], ["O", 0.7127, 0.9904, 0.405], ["N", 0.9245, 0.3426, 0.4572], ["O", 0.9389, 0.9561, 0.404], ["Be", 0.0988, 0.3779, 0.6876], ["O", 0.3826, 0.1834, 0.295], ["Si", 0.9711, 0.0097, 0.5255], ["O", 0.0395, 0.6933, 0.8409], ["N", 0.9204, 0.0337, 0.8305], ["Be", 0.7503, 0.8226, 0.7023], ["Si", 0.5319, 0.8248, 0.9534], ["O", 0.2799, 0.808, 0.7393], ["O", 0.9614, 0.6662, 0.6399], ["Si", 0.2873, 0.4375, 0.1441], ["O", 0.0792, 0.5463, 0.5095], ["O", 0.8383, 0.7858, 0.7901], ["Be", 0.0185, 0.5443, 0.6533], ["O", 0.785, 0.3159, 0.614], ["N", 0.1335, 0.0203, 0.9553], ["Be", 0.4263, 0.032, 0.0813], ["N", 0.0751, 0.0791, 0.1858], ["O", 0.1537, 0.4842, 0.1632], ["O", 0.4892, 0.9096, 0.0735], ["Be", 0.3292, 0.7155, 0.8261], ["Be", 0.5503, 0.6315, 0.0928], ["O", 0.1273, 0.1155, 0.7638], ["O", 0.066, 0.5497, 0.9579], ["Be", 0.4113, 0.2141, 0.1754], ["Si", 0.6084, 0.4515, 0.0176], ["O", 0.6407, 0.4309, 0.8834], ["Si", 0.1471, 0.764, 0.1774], ["N", 0.938, 0.2364, 0.2416], ["Si", 0.2225, 0.7908, 0.4203], ["O", 0.7578, 0.2396, 0.3938], ["Si", 0.533, 0.3814, 0.8134], ["O", 0.5791, 0.8962, 0.2641], ["Be", 0.5377, 0.2399, 0.0117], ["Be", 0.0725, 0.3363, 0.445], ["Be", 0.2644, 0.0698, 0.9523], ["N", 0.1631, 0.3522, 0.5564], ["O", 0.4799, 0.1457, 0.0789], ["O", 0.708, 0.742, 0.6053], ["O", 0.7887, 0.4184, 0.2674], ["Si", 0.829, 0.9547, 0.3267], ["O", 0.3486, 0.0041, 0.8549], ["N", 0.6179, 0.7462, 0.0425], ["O", 0.7376, 0.9523, 0.7145], ["Be", 0.9531, 0.7343, 0.7522], ["Si", 0.8509, 0.3142, 0.326], ["O", 0.9432, 0.9283, 0.6223], ["Be", 0.2135, 0.2386, 0.4759], ["Si", 0.645, 0.0047, 0.8126], ["O", 0.886, 0.1182, 0.0423], ["N", 0.1523, 0.2624, 0.3543], ["O", 0.829, 0.9098, 0.9895], ["Si", 0.1444, 0.5895, 0.8385], ["O", 0.3226, 0.6864, 0.3781], ["Si", 0.5453, 0.8137, 0.1612], ["N", 0.4191, 0.7823, 0.8916], ["O", 0.4765, 0.0271, 0.4282], ["N", 0.543, 0.0799, 0.7546], ["O", 0.1421, 0.8674, 0.1025], ["O", 0.3921, 0.9613, 0.6455], ["O", 0.4263, 0.4674, 0.8178], ["N", 0.898, 0.6933, 0.4468], ["O", 0.2885, 0.1291, 0.4845], ["Be", 0.4202, 0.9386, 0.5128], ["Be", 0.0716, 0.1971, 0.2678], ["Be", 0.3884, 0.1214, 0.4001], ["O", 0.3059, 0.4319, 0.0047], ["Si", 0.5874, 0.9474, 0.3908], ["N", 0.2878, 0.8915, 0.4917], ["O", 0.585, 0.3395, 0.0763], ["O", 0.8404, 0.0334, 0.2258], ["O", 0.8472, 0.6862, 0.9753], ["O", 0.313, 0.5362, 0.5321], ["N", 0.3015, 0.3006, 0.1519], ["O", 0.3318, 0.1723, 0.7237], ["O", 0.7089, 0.078, 0.9085], ["Be", 0.2214, 0.0246, 0.4976], ["Be", 0.2987, 0.8704, 0.6332], ["O", 0.1468, 0.3246, 0.7894], ["Si", 0.4059, 0.0579, 0.7434], ["Be", 0.7338, 0.6575, 0.032], ["Si", 0.8601, 0.419, 0.5802], ["Si", 0.9319, 0.1139, 0.1711], ["Si", 0.0202, 0.6732, 0.5088]]}, "run_times": ["r²SCAN and HSE06 on the channel in our DFT code, 2 runs (3 to 12 atoms): 8 to 30 s each on 16 vCPUs (AMD EPYC, Intel Xeon).", "melt, quench and vibrations of the glass with PET-MAD, 6 runs (132 atoms): 3,693 to 4,147 s each on 4 vCPUs (AMD EPYC).", "r²SCAN relaxation of the glass in our DFT code, 6 runs (132 atoms): 195 to 330 s each on 16 vCPUs (AMD EPYC, Intel Xeon).", "levels of the glass in our DFT code, once with HSE06 and twice with dielectric-dependent PBE0, 6 runs (132 atoms): 140 to 276 s each on 16 vCPUs (AMD EPYC, Intel Xeon).", "melt and quench of the film with PET-MAD, 16 runs (158 atoms): 1,900 to 3,773 s each on 4 vCPUs (AMD EPYC, Intel Xeon).", "relaxation of the sheet on the film with PET-MAD and D3, 16 runs (194 atoms): 597 to 996 s each on 4 vCPUs (AMD EPYC).", "r²SCAN+rVV10 relaxation of the stack in our DFT code, 16 runs (194 atoms): 61 to 322 s each on 16 vCPUs (AMD EPYC, Intel Xeon)."]}